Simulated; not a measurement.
{"formula": "Hg2Cd2ZnSe5", "space_group": "I-4m2", "property": "orbital make-up of the electronic states", "method": {"name": "r²SCAN+rVV10, with Löwdin's projections of the states", "program": "our DFT code", "known_error": "In our tests on 61 crystals, our DFT code and VASP agreed within 0.05 eV on a centre and 1 point on a share nine times in ten, but another choice of orbitals often changes a share by 10 to 60% of itself, and typically moves a centre by 0.1 eV, or by 0.3 for an early metal's d and 0.7 for a metal's p."}, "notes": ["Our DFT code projects the states on free atoms' orbitals, made orthogonal by Löwdin's method, and our own script averages over energy, so counts and shares are approximate.", "A shell's centre is the mean energy of the middle 80% of its filled states, over all its element's atoms, and its marks are the means around their 10% and 90% points. Its count includes its share of the bonds, so a formally empty shell has one too.", "In our tests against measurement (in arXiv:1505.05245 and arXiv:2007.11150), r²SCAN put the d states of Zn and Cd 1.6 to 3.2 eV too high.", "Energies are from the valence-band top, and states are counted down to −17 eV. A shell may have gaps between its marks, so its centre is a mean and needn't be a level. Weight in a distant band can pull a mark far out, and the centre too.", "The shares of the highest filled and the lowest empty state are means over any states that are degenerate with them. Those within 0.3 eV can differ, since a flatter band nearby can outweigh that state.", "These states are calculated without spin–orbit coupling, which would split Hg 5d and Se 4p, and could mix or swap the make-up of the band edges.", "The remaining notes are on the crystal's structure and ground state.", "The ground state's two gaps alone don't show whether spin–orbit coupling has inverted the bands."], "caution": "Some of these results are doubtful; see the notes after them.", "values": {"filled_shells": {"Hg 5d": {"electrons_per_atom": 10.0, "centre_eV": -6.52, "lower_mark_eV": -6.9, "upper_mark_eV": -5.2}, "Cd 4d": {"electrons_per_atom": 10.0, "centre_eV": -8.18, "lower_mark_eV": -8.3, "upper_mark_eV": -7.9}, "Zn 3d": {"electrons_per_atom": 10.0, "centre_eV": -6.64, "lower_mark_eV": -6.8, "upper_mark_eV": -6.3}, "Se 4p": {"electrons_per_atom": 5.1, "centre_eV": -2.43, "lower_mark_eV": -5.6, "upper_mark_eV": -0.8}}, "shares_within_0.3_eV_of_the_valence_band_top_percent": {"Se 4p": 87, "Hg 5d": 8, "Cd 4d": 2, "the rest": 3}, "shares_within_0.3_eV_of_the_conduction_band_bottom_percent": {"Se 4p": 21, "Hg 5d": 1, "the rest": 78}, "shares_of_the_highest_filled_state_percent": {"Se 4p": 88, "Hg 5d": 8, "Cd 4d": 2, "the rest": 1}, "shares_of_the_lowest_empty_state_percent": {"Se 4p": 7, "the rest": 93}}, "structure": {"cell": {"a": 4.239, "c": 30.438}, "sites": [["Hg", "4e", 0, 0, 0.1977], ["Cd", "4e", 0, 0, 0.406], ["Zn", "2a", 0, 0, 0], ["Se", "2c", 0, 0.5, 0.25], ["Se", "4f", 0, 0.5, 0.0424], ["Se", "4f", 0, 0.5, 0.6452]], "relaxed_in": "r²SCAN+rVV10", "starting_structure": "a calculated one, made by putting other elements into a structure from the Materials Project or the Crystallography Open Database and relaxing it with the learned potential PET-OMat"}, "ground_state": {"method": "r²SCAN+rVV10", "program": "our DFT code", "energy_above_hull_meV_per_atom": 23, "magnetic_order": "none"}, "notes_on_the_results": {"notes": ["At the conduction-band bottom the band is so light that few k-points lie near it, so the shares within 0.3 eV of it may be off by 10 points.", "The rest of the states lies in shells that aren't named, such as most elements' outer s, or in no orbital, as between the atoms. At the conduction-band bottom it is so large that the named shells are a poor description. Most metals' empty p shells aren't projected on, so their neighbours' counts and shares take in part of that weight.", "The remaining notes are on the crystal's structure and ground state.", "In r²SCAN+rVV10, a gap as narrow as this crystal's is often half the real one, or less."]}, "run_times": {"this_property": ["Our DFT code, r²SCAN+rVV10 single point with density of states (10 atoms, 7×7×7 k-mesh, 13×13×13 k-mesh for the density of states): 53 s on 16 vCPUs (AMD EPYC)."]}}